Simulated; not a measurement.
{"material": "YSn₃ on Ge(110)", "family": "metallic compounds on silicon and germanium", "design": {"semiconductor": "Ge", "face": "(110)", "contact": "YSn3"}, "name": "YSn₃ on Ge(110)", "semiconductor": "Ge", "semiconductor_face": "(110)", "contact": "YSn3", "contact_structure": "relaxed from COD 4343790", "contact_space_group": "Pm-3m", "spin": "none, so any magnetic order is left out", "terminating_element": null, "segregated_element": null, "method": "Periodic cells of alternating semiconductor and contact, each with two interfaces and its own orientation of the contact, which takes the strain. The learned potential PET-MAD chose each cell's endings and arrangement. Our DFT code then relaxed all but the semiconductor's middle in r²SCAN (PAW, 480 eV). A barrier joins r²SCAN's Fermi level to the bulk's HSE06 band edges through the electrostatic potential in that middle, with spin–orbit coupling in the valence edge. It and the interface energy are means of the cell's two interfaces. The interface energy is against the bulk semiconductor and the strained contact, whose strain energy is the learned potential's, at the chemical potentials given, which are in the middle of any range that is left free, and against the pure element for any added atoms. That with no reservoir has each cell at the potentials that favour it least, of those that the two crystals allow. A relaxation has settled once its forces are under 0.12 eV/Å and the next step promises under 0.03 eV, or once they are under 0.35 eV/Å and two steps have gained under 0.03 eV.", "check_against_measurements": {"summary": "This method failed its comparison with measurements on such contacts. Against published barriers of 12 compound contacts on Si and Ge, half of them sputtered nitrides and most with one reading, it was 0.30 eV off (root mean square). The difference between two contacts was 0.36 eV off, which is worse than the 0.26 eV of predicting none, and had the right sign in only 7 of 18 pairs that differ by 0.2 eV or more. Three of the nitrides, including the worst miss, had an amorphous layer at the interface, which the calculation lacks, but it fails without them too. SiGe and interface energies are unchecked. So these values are this method's, and aren't known to be a real contact's.", "properties": {}}, "known_limit": "In the comparison with measurements, six of the seven contacts on Ge whose electron barriers were calculated under 0.35 eV measure 0.49 to 0.60 eV. So a low calculated electron barrier on Ge, or a high one for holes, is probably not a real contact's.", "notes": ["every interface is clean and at 0 K; the search lets the outer 3 to 4 Å of each crystal mix, which for a reactive metal can take up most or all of the contact, as that may be only 11 Å thick", "the search is short and can miss the lowest arrangement, and the barriers have no image lowering or band bending", "the k-mesh is shifted to leave out the zone's centre, so states at a band's very edge aren't sampled; a negative barrier means that the Fermi level lies in the band, and its size is rough", "VASP supplied the band edges' small steps from the k-mesh to the true extrema, and the spin–orbit shift"], "electron_barrier_eV": 0.39, "hole_barrier_eV": 0.26, "hse06_band_gap_eV": 0.65, "interface_energy_J_per_m2": 0.14, "interface_energy_with_no_reservoir_J_per_m2": 0.78, "values_are": "means over the cells", "cells_without_a_result": 0, "barrier_standard_error_eV": 0.1, "barrier_standard_error_is": "from the 0.14 eV by which such a contact's cells usually scatter", "chemical_potentials_against_the_elements_eV": {"Ge": 0.0, "Y": -1.0, "Sn": -0.33}, "cells": [{"contact_face": "(110)", "contact_strains_percent": [-1.3, -1.3], "area_angstrom2": 91.1, "formula": "Ge112Sn36Y19", "electron_barrier_eV": 0.42, "hole_barrier_eV": 0.23, "interface_energy_J_per_m2": 0.2, "rough_electron_barriers_at_the_semiconductors_upper_and_lower_faces_from_the_field_in_its_middle_eV": [0.5, 0.34], "k_mesh": [4, 2, 1], "largest_force_eV_per_angstrom": 0.077, "relaxation_settled": true, "thickest_mixed_layer_angstrom": 0.0, "contact_atoms": 55, "contact_atoms_over_3.6_angstrom_from_the_semiconductors": 41, "structure_from_the_learned_potential": {"lattice_angstrom": [[8.027, 0.0, 0.0], [0.0, 11.351, 0.0], [3.108, 5.229, 44.443]], "species": ["Sn", "Sn", "Sn", "Sn", "Sn", "Sn", "Y", "Y", "Y", "Sn", "Sn", "Y", "Y", "Ge", "Ge", "Ge", "Ge", "Ge", "Ge", "Ge", "Ge", "Ge", "Ge", "Ge", "Ge", "Ge", "Ge", "Ge", "Ge", "Ge", "Ge", "Ge", "Ge", "Ge", "Ge", "Ge", "Ge", "Ge", "Ge", "Ge", "Ge", "Ge", "Ge", "Ge", "Ge", "Ge", "Ge", "Ge", "Ge", "Ge", "Ge", "Ge", "Ge", "Ge", "Ge", "Ge", "Ge", "Ge", "Ge", "Ge", "Ge", "Ge", "Ge", "Ge", "Ge", "Ge", "Ge", "Ge", "Ge", "Ge", "Ge", "Ge", "Ge", "Ge", "Ge", "Ge", "Ge", "Ge", "Ge", "Ge", "Ge", "Ge", "Ge", "Ge", "Ge", "Ge", "Ge", "Ge", "Ge", "Ge", "Ge", "Ge", "Ge", "Ge", "Ge", "Ge", "Ge", "Ge", "Ge", "Ge", "Ge", "Ge", "Ge", "Ge", "Ge", "Ge", "Ge", "Ge", "Ge", "Ge", "Ge", "Ge", "Ge", "Ge", "Ge", "Ge", "Ge", "Ge", "Ge", "Ge", "Ge", "Ge", "Ge", "Ge", "Ge", "Y", "Y", "Y", "Sn", "Y", "Y", "Sn", "Sn", "Sn", "Sn", "Sn", "Sn", "Sn", "Sn", "Sn", "Y", "Y", "Y", "Sn", "Sn", "Sn", "Sn", "Sn", "Sn", "Sn", "Sn", "Sn", "Y", "Y", "Y", "Sn", "Sn", "Sn", "Sn", "Sn", "Sn", "Sn", "Sn", "Sn", "Y", "Y", "Y"], "cartesian_positions_angstrom": [[2.944, 3.664, -16.255], [0.314, 7.337, -16.126], [3.382, 9.284, -16.125], [0.441, 1.827, -16.215], [5.754, 11.019, -15.931], [5.857, 5.729, -16.072], [5.669, 2.752, -15.118], [0.651, 10.233, -15.005], [3.044, 6.496, -14.656], [0.472, 4.581, -14.678], [3.076, 0.784, -14.135], [5.956, 0.129, -12.684], [6.335, 5.861, -12.818], [1.952, 8.191, -12.323], [5.804, 8.526, -12.287], [3.904, 4.449, -12.264], [8.069, 9.769, -12.16], [3.67, 9.954, -12.173], [2.228, 2.613, -12.165], [6.03, 2.929, -12.139], [0.242, 4.035, -11.902], [0.038, 11.317, -10.133], [2.043, 7.145, -10.078], [4.012, 5.671, -10.07], [5.972, 7.198, -10.079], [0.039, 5.739, -10.042], [3.982, 11.29, -10.038], [2.048, 1.415, -10.028], [6.004, 1.456, -10.034], [0.01, 9.96, -8.058], [8.019, 4.278, -8.049], [4.001, 4.268, -8.045], [2.01, 8.518, -8.041], [1.998, 2.84, -8.032], [6.01, 2.852, -8.018], [4.029, 9.915, -8.013], [6.044, 8.522, -8.02], [6.02, 7.095, -6.02], [6.02, 1.419, -6.02], [2.007, 7.095, -6.02], [2.007, 1.419, -6.02], [0.0, 0.0, -6.02], [0.0, 5.676, -6.02], [4.013, 0.0, -6.02], [4.013, 5.676, -6.02], [0.0, 9.932, -4.013], [0.0, 4.257, -4.013], [4.013, 9.932, -4.013], [4.013, 4.257, -4.013], [2.007, 2.838, -4.013], [2.007, 8.514, -4.013], [6.02, 2.838, -4.013], [6.02, 8.514, -4.013], [2.007, 1.419, -2.007], [2.007, 7.095, -2.007], [6.02, 1.419, -2.007], [6.02, 7.095, -2.007], [4.013, 5.676, -2.007], [4.013, 0.0, -2.007], [0.0, 5.676, -2.007], [0.0, 0.0, -2.007], [4.013, 4.257, 0.0], [4.013, 9.932, 0.0], [0.0, 4.257, 0.0], [0.0, 9.932, 0.0], [6.02, 8.514, 0.0], [6.02, 2.838, 0.0], [2.007, 8.514, 0.0], [2.007, 2.838, 0.0], [6.02, 7.095, 2.007], [6.02, 1.419, 2.007], [2.007, 7.095, 2.007], [2.007, 1.419, 2.007], [0.0, 0.0, 2.007], [0.0, 5.676, 2.007], [4.013, 0.0, 2.007], [4.013, 5.676, 2.007], [0.0, 9.932, 4.013], [0.0, 4.257, 4.013], [4.013, 9.932, 4.013], [4.013, 4.257, 4.013], [2.007, 2.838, 4.013], [2.007, 8.514, 4.013], [6.02, 2.838, 4.013], [6.02, 8.514, 4.013], [2.007, 1.419, 6.02], [2.007, 7.095, 6.02], [6.02, 1.419, 6.02], [6.02, 7.095, 6.02], [4.013, 5.676, 6.02], [4.013, 0.0, 6.02], [0.0, 5.676, 6.02], [0.0, 0.0, 6.02], [8.022, 4.241, 8.024], [4.006, 9.936, 8.034], [6.021, 8.511, 8.03], [4.013, 4.264, 8.041], [6.012, 2.831, 8.036], [2.0, 8.505, 8.029], [2.01, 2.838, 8.04], [8.029, 9.942, 8.049], [3.995, 0.03, 10.031], [6.015, 7.07, 10.027], [8.025, 5.644, 10.043], [6.027, 1.414, 10.05], [1.998, 7.081, 10.034], [3.999, 5.649, 10.077], [1.998, 1.459, 10.079], [0.018, 11.368, 10.072], [6.051, 8.594, 11.949], [3.974, 9.885, 11.965], [1.974, 8.494, 12.027], [5.969, 2.795, 12.1], [0.017, 4.247, 12.082], [4.005, 4.298, 12.153], [0.021, 10.018, 12.127], [2.042, 2.768, 12.193], [6.08, 7.421, 14.039], [3.928, 11.092, 14.098], [0.054, 5.866, 14.048], [5.76, 1.329, 14.15], [2.132, 7.257, 14.129], [4.071, 5.698, 14.194], [2.103, 1.354, 14.349], [-0.002, 11.132, 14.393], [7.885, 2.973, 14.79], [3.64, 3.376, 16.131], [5.995, 6.023, 16.357], [3.508, 9.666, 16.405], [0.585, 8.449, 16.299], [6.213, 0.207, 16.841], [0.952, 5.134, 16.708], [6.638, 3.389, 17.76], [3.333, 6.796, 17.854], [5.988, 8.661, 18.093], [1.029, 10.869, 18.134], [3.536, 1.124, 18.153], [3.611, 4.175, 19.486], [6.26, 0.408, 19.962], [0.995, 7.949, 19.548], [0.891, 2.24, 19.754], [3.653, 9.867, 20.032], [6.371, 6.003, 20.038], [3.558, 1.376, 21.462], [6.351, 8.915, 21.465], [1.103, 5.072, 21.2], [0.878, 10.795, 21.484], [3.643, 6.922, 21.334], [6.256, 3.16, 21.429], [0.863, 2.313, 23.08], [3.594, 9.819, 23.153], [6.305, 6.036, 23.234], [6.171, 0.43, 23.29], [1.028, 7.848, 22.92], [3.602, 4.145, 23.078], [0.84, 10.748, 24.757], [3.648, 6.962, 24.762], [6.234, 3.248, 24.913], [6.291, 8.827, 24.779], [0.907, 5.119, 24.782], [3.551, 1.371, 24.846], [6.215, 0.364, 26.566], [0.905, 7.892, 26.252], [3.54, 4.197, 26.361], [3.485, 9.848, 26.305], [6.283, 6.011, 26.674], [0.914, 2.259, 26.407]]}, "structure_relaxed_in_r2scan": {"lattice_angstrom": [[8.027, 0.0, 0.0], [0.0, 11.351, 0.0], [3.161, 5.269, 44.432]], "species": ["Sn", "Sn", "Sn", "Sn", "Sn", "Sn", "Y", "Y", "Y", "Sn", "Sn", "Y", "Y", "Ge", "Ge", "Ge", "Ge", "Ge", "Ge", "Ge", "Ge", "Ge", "Ge", "Ge", "Ge", "Ge", "Ge", "Ge", "Ge", "Ge", "Ge", "Ge", "Ge", "Ge", "Ge", "Ge", "Ge", "Ge", "Ge", "Ge", "Ge", "Ge", "Ge", "Ge", "Ge", "Ge", "Ge", "Ge", "Ge", "Ge", "Ge", "Ge", "Ge", "Ge", "Ge", "Ge", "Ge", "Ge", "Ge", "Ge", "Ge", "Ge", "Ge", "Ge", "Ge", "Ge", "Ge", "Ge", "Ge", "Ge", "Ge", "Ge", "Ge", "Ge", "Ge", "Ge", "Ge", "Ge", "Ge", "Ge", "Ge", "Ge", "Ge", "Ge", "Ge", "Ge", "Ge", "Ge", "Ge", "Ge", "Ge", "Ge", "Ge", "Ge", "Ge", "Ge", "Ge", "Ge", "Ge", "Ge", "Ge", "Ge", "Ge", "Ge", "Ge", "Ge", "Ge", "Ge", "Ge", "Ge", "Ge", "Ge", "Ge", "Ge", "Ge", "Ge", "Ge", "Ge", "Ge", "Ge", "Ge", "Ge", "Ge", "Ge", "Ge", "Y", "Y", "Y", "Sn", "Y", "Y", "Sn", "Sn", "Sn", "Sn", "Sn", "Sn", "Sn", "Sn", "Sn", "Y", "Y", "Y", "Sn", "Sn", "Sn", "Sn", "Sn", "Sn", "Sn", "Sn", "Sn", "Y", "Y", "Y", "Sn", "Sn", "Sn", "Sn", "Sn", "Sn", "Sn", "Sn", "Sn", "Y", "Y", "Y"], "cartesian_positions_angstrom": [[2.932, 3.657, -16.288], [0.353, 7.319, -16.211], [3.349, 9.316, -16.146], [0.422, 1.816, -16.202], [5.781, 11.045, -16.011], [5.855, 5.673, -16.144], [5.648, 2.732, -15.056], [0.647, 10.189, -14.92], [3.068, 6.512, -14.691], [0.465, 4.567, -14.676], [3.056, 0.782, -14.102], [5.931, 0.129, -12.71], [6.3, 5.86, -12.816], [1.952, 8.18, -12.324], [5.836, 8.54, -12.273], [3.885, 4.44, -12.25], [8.09, 9.82, -12.092], [3.669, 9.947, -12.154], [2.209, 2.607, -12.151], [6.014, 2.914, -12.106], [0.221, 4.04, -11.89], [0.031, 11.339, -10.09], [2.036, 7.139, -10.074], [4.017, 5.672, -10.068], [5.978, 7.192, -10.08], [0.037, 5.728, -10.029], [3.982, 11.283, -10.028], [2.053, 1.422, -10.011], [5.987, 1.452, -10.02], [0.006, 9.959, -8.045], [8.017, 4.272, -8.038], [4.0, 4.268, -8.048], [2.013, 8.524, -8.041], [1.995, 2.844, -8.023], [6.01, 2.857, -8.009], [4.035, 9.918, -8.009], [6.045, 8.52, -8.018], [6.02, 7.095, -6.02], [6.02, 1.419, -6.02], [2.007, 7.095, -6.02], [2.007, 1.419, -6.02], [0.0, 0.0, -6.02], [0.0, 5.676, -6.02], [4.013, 0.0, -6.02], [4.013, 5.676, -6.02], [0.0, 9.932, -4.013], [0.0, 4.257, -4.013], [4.013, 9.932, -4.013], [4.013, 4.257, -4.013], [2.007, 2.838, -4.013], [2.007, 8.514, -4.013], [6.02, 2.838, -4.013], [6.02, 8.514, -4.013], [2.007, 1.419, -2.007], [2.007, 7.095, -2.007], [6.02, 1.419, -2.007], [6.02, 7.095, -2.007], [4.013, 5.676, -2.007], [4.013, 0.0, -2.007], [0.0, 5.676, -2.007], [0.0, 0.0, -2.007], [4.013, 4.257, 0.0], [4.013, 9.932, 0.0], [0.0, 4.257, 0.0], [0.0, 9.932, 0.0], [6.02, 8.514, 0.0], [6.02, 2.838, 0.0], [2.007, 8.514, 0.0], [2.007, 2.838, 0.0], [6.02, 7.095, 2.007], [6.02, 1.419, 2.007], [2.007, 7.095, 2.007], [2.007, 1.419, 2.007], [0.0, 0.0, 2.007], [0.0, 5.676, 2.007], [4.013, 0.0, 2.007], [4.013, 5.676, 2.007], [0.0, 9.932, 4.013], [0.0, 4.257, 4.013], [4.013, 9.932, 4.013], [4.013, 4.257, 4.013], [2.007, 2.838, 4.013], [2.007, 8.514, 4.013], [6.02, 2.838, 4.013], [6.02, 8.514, 4.013], [2.007, 1.419, 6.02], [2.007, 7.095, 6.02], [6.02, 1.419, 6.02], [6.02, 7.095, 6.02], [4.013, 5.676, 6.02], [4.013, 0.0, 6.02], [0.0, 5.676, 6.02], [0.0, 0.0, 6.02], [8.029, 4.242, 8.019], [4.013, 9.93, 8.032], [6.027, 8.508, 8.024], [4.019, 4.268, 8.038], [6.018, 2.84, 8.029], [2.003, 8.505, 8.024], [2.018, 2.846, 8.03], [8.031, 9.94, 8.044], [4.016, 0.027, 10.024], [6.02, 7.079, 10.023], [8.027, 5.657, 10.024], [6.042, 1.416, 10.032], [2.004, 7.087, 10.031], [4.007, 5.658, 10.069], [2.02, 1.453, 10.051], [0.034, 11.375, 10.05], [6.072, 8.598, 11.935], [3.993, 9.884, 11.955], [1.992, 8.499, 12.018], [5.981, 2.795, 12.07], [0.033, 4.22, 12.042], [4.013, 4.293, 12.134], [0.043, 10.02, 12.09], [2.057, 2.755, 12.153], [6.109, 7.421, 14.021], [3.958, 11.096, 14.09], [0.063, 5.844, 14.0], [5.801, 1.333, 14.113], [2.133, 7.249, 14.109], [4.083, 5.693, 14.174], [2.128, 1.368, 14.302], [0.022, 11.138, 14.334], [7.908, 3.009, 14.773], [3.586, 3.436, 16.221], [5.977, 6.065, 16.36], [3.512, 9.713, 16.459], [0.613, 8.457, 16.306], [6.2, 0.23, 16.788], [0.913, 5.208, 16.686], [6.626, 3.405, 17.743], [3.343, 6.809, 17.965], [6.008, 8.7, 18.098], [0.986, 10.879, 18.165], [3.515, 1.107, 18.192], [3.585, 4.096, 19.56], [6.197, 0.37, 19.93], [0.98, 7.946, 19.632], [0.774, 2.212, 19.771], [3.644, 9.818, 20.045], [6.358, 5.994, 19.971], [3.521, 1.372, 21.465], [6.348, 8.903, 21.506], [1.056, 5.01, 21.256], [0.86, 10.768, 21.488], [3.617, 6.878, 21.307], [6.202, 3.179, 21.452], [0.825, 2.317, 23.09], [3.578, 9.825, 23.133], [6.325, 5.983, 23.179], [6.126, 0.438, 23.236], [1.046, 7.824, 22.962], [3.566, 4.147, 23.126], [0.833, 10.809, 24.746], [3.664, 6.936, 24.759], [6.266, 3.258, 24.908], [6.318, 8.84, 24.767], [0.87, 5.103, 24.789], [3.541, 1.364, 24.883], [6.204, 0.388, 26.515], [0.922, 7.876, 26.274], [3.571, 4.226, 26.41], [3.486, 9.796, 26.246], [6.296, 6.073, 26.677], [0.924, 2.289, 26.46]]}}, {"contact_face": "(110)", "contact_strains_percent": [4.7, 4.7], "area_angstrom2": 68.3, "formula": "Ge83Sn25Y14", "electron_barrier_eV": 0.36, "hole_barrier_eV": 0.29, "interface_energy_J_per_m2": 0.09, "k_mesh": [4, 4, 1], "largest_force_eV_per_angstrom": 0.047, "relaxation_settled": true, "thickest_mixed_layer_angstrom": 0.0, "contact_atoms": 39, "contact_atoms_over_3.6_angstrom_from_the_semiconductors": 28, "structure_from_the_learned_potential": {"lattice_angstrom": [[4.013, 5.676, 0.0], [-8.027, 5.676, 0.0], [1.557, -1.532, 43.76]], "species": ["Sn", "Sn", "Y", "Y", "Sn", "Sn", "Sn", "Sn", "Y", "Y", "Sn", "Y", "Y", "Ge", "Ge", "Ge", "Ge", "Ge", "Ge", "Ge", "Ge", "Ge", "Ge", "Ge", "Ge", "Ge", "Ge", "Ge", "Ge", "Ge", "Ge", "Ge", "Ge", "Ge", "Ge", "Ge", "Ge", "Ge", "Ge", "Ge", "Ge", "Ge", "Ge", "Ge", "Ge", "Ge", "Ge", "Ge", "Ge", "Ge", "Ge", "Ge", "Ge", "Ge", "Ge", "Ge", "Ge", "Ge", "Ge", "Ge", "Ge", "Ge", "Ge", "Ge", "Ge", "Ge", "Ge", "Ge", "Ge", "Ge", "Ge", "Ge", "Ge", "Ge", "Ge", "Ge", "Ge", "Ge", "Ge", "Ge", "Ge", "Ge", "Ge", "Ge", "Ge", "Ge", "Ge", "Ge", "Ge", "Ge", "Ge", "Ge", "Ge", "Ge", "Ge", "Ge", "Sn", "Y", "Y", "Sn", "Y", "Y", "Sn", "Sn", "Sn", "Sn", "Y", "Y", "Sn", "Sn", "Sn", "Sn", "Sn", "Sn", "Sn", "Sn", "Y", "Y", "Sn", "Sn", "Sn", "Sn"], "cartesian_positions_angstrom": [[-6.666, 6.97, -17.826], [-3.018, 4.274, -17.563], [-4.7, 9.839, -17.773], [-0.659, 6.792, -17.484], [-1.555, 1.44, -16.337], [0.464, 3.939, -16.178], [-5.829, 4.003, -15.916], [-3.802, 7.034, -15.866], [-6.926, 6.8, -14.727], [-2.27, 4.113, -14.571], [-1.166, 7.248, -14.265], [1.512, 5.662, -13.862], [-3.917, 6.992, -12.663], [-3.997, 10.262, -12.432], [1.863, 2.875, -12.305], [-2.012, 2.452, -12.13], [-0.239, 4.204, -12.136], [-1.882, 8.8, -12.089], [-3.772, 4.232, -12.001], [-3.972, 11.3, -10.152], [-6.032, 7.177, -10.129], [-0.065, 5.601, -10.07], [-1.981, 7.169, -10.071], [1.999, 6.964, -10.004], [-3.977, 5.691, -9.963], [-4.0, 9.962, -8.066], [-2.002, 2.799, -8.045], [-6.004, 8.524, -8.049], [-2.018, 8.526, -8.024], [-0.014, 4.24, -8.024], [-4.005, 4.234, -7.996], [-2.007, 7.095, -6.02], [-6.02, 7.095, -6.02], [2.007, 7.095, -6.02], [-4.013, 5.676, -6.02], [-8.027, 5.676, -6.02], [0.0, 5.676, -6.02], [-4.013, 4.257, -4.013], [-4.013, 9.932, -4.013], [0.0, 4.257, -4.013], [-2.007, 8.514, -4.013], [-6.02, 8.514, -4.013], [-2.007, 2.838, -4.013], [-2.007, 7.095, -2.007], [-6.02, 7.095, -2.007], [2.007, 7.095, -2.007], [-4.013, 5.676, -2.007], [-8.027, 5.676, -2.007], [0.0, 5.676, -2.007], [-4.013, 4.257, 0.0], [-4.013, 9.932, 0.0], [0.0, 4.257, 0.0], [-2.007, 8.514, 0.0], [-6.02, 8.514, 0.0], [-2.007, 2.838, 0.0], [-2.007, 7.095, 2.007], [-6.02, 7.095, 2.007], [2.007, 7.095, 2.007], [-4.013, 5.676, 2.007], [-8.027, 5.676, 2.007], [0.0, 5.676, 2.007], [-4.013, 4.257, 4.013], [-4.013, 9.932, 4.013], [0.0, 4.257, 4.013], [-2.007, 8.514, 4.013], [-6.02, 8.514, 4.013], [-2.007, 2.838, 4.013], [-2.007, 7.095, 6.02], [-6.02, 7.095, 6.02], [2.007, 7.095, 6.02], [-4.013, 5.676, 6.02], [-8.027, 5.676, 6.02], [0.0, 5.676, 6.02], [-4.01, 4.24, 8.015], [-0.01, 4.25, 8.036], [-2.016, 8.516, 8.03], [-4.011, 9.953, 8.042], [-6.013, 8.524, 8.028], [-2.009, 2.812, 8.058], [-4.012, 5.691, 9.995], [-1.998, 7.094, 10.04], [-0.03, 5.638, 10.068], [-8.008, 5.708, 10.052], [-6.005, 7.136, 10.056], [1.972, 7.061, 10.083], [-4.026, 4.267, 11.987], [2.028, 2.959, 12.02], [-2.029, 8.498, 12.062], [-0.048, 4.253, 12.099], [-3.956, 10.036, 12.104], [-2.0, 2.728, 12.155], [-4.252, 5.764, 14.012], [-2.17, 6.951, 14.083], [-6.019, 7.508, 14.172], [-7.771, 5.74, 14.195], [-1.819, 1.407, 14.377], [-0.07, 5.29, 14.547], [-4.041, 3.014, 14.712], [2.601, 4.246, 15.994], [-2.774, 8.375, 16.335], [-5.678, 5.852, 16.631], [-1.049, 3.046, 16.852], [-0.167, 8.547, 17.924], [-2.161, 5.873, 17.933], [3.643, 5.943, 18.303], [1.611, 2.794, 18.444], [-3.324, 8.697, 19.559], [0.721, 5.77, 19.829], [-4.994, 5.584, 19.64], [-1.313, 2.943, 19.936], [3.786, 5.71, 21.279], [-0.252, 8.507, 21.311], [1.801, 2.867, 21.376], [-2.213, 5.766, 21.286], [0.796, 5.585, 23.043], [-3.225, 8.448, 22.787], [-1.135, 2.68, 23.085], [-5.292, 5.65, 22.773], [1.826, 2.607, 24.583], [-2.158, 5.538, 24.514], [3.81, 5.506, 24.493], [-0.194, 8.278, 24.55]]}, "structure_relaxed_in_r2scan": {"lattice_angstrom": [[4.013, 5.676, 0.0], [-8.027, 5.676, 0.0], [1.444, -1.344, 43.796]], "species": ["Sn", "Sn", "Y", "Y", "Sn", "Sn", "Sn", "Sn", "Y", "Y", "Sn", "Y", "Y", "Ge", "Ge", "Ge", "Ge", "Ge", "Ge", "Ge", "Ge", "Ge", "Ge", "Ge", "Ge", "Ge", "Ge", "Ge", "Ge", "Ge", "Ge", "Ge", "Ge", "Ge", "Ge", "Ge", "Ge", "Ge", "Ge", "Ge", "Ge", "Ge", "Ge", "Ge", "Ge", "Ge", "Ge", "Ge", "Ge", "Ge", "Ge", "Ge", "Ge", "Ge", "Ge", "Ge", "Ge", "Ge", "Ge", "Ge", "Ge", "Ge", "Ge", "Ge", "Ge", "Ge", "Ge", "Ge", "Ge", "Ge", "Ge", "Ge", "Ge", "Ge", "Ge", "Ge", "Ge", "Ge", "Ge", "Ge", "Ge", "Ge", "Ge", "Ge", "Ge", "Ge", "Ge", "Ge", "Ge", "Ge", "Ge", "Ge", "Ge", "Ge", "Ge", "Ge", "Sn", "Y", "Y", "Sn", "Y", "Y", "Sn", "Sn", "Sn", "Sn", "Y", "Y", "Sn", "Sn", "Sn", "Sn", "Sn", "Sn", "Sn", "Sn", "Y", "Y", "Sn", "Sn", "Sn", "Sn"], "cartesian_positions_angstrom": [[-6.602, 6.926, -17.817], [-2.752, 4.26, -17.608], [-4.629, 9.797, -17.737], [-0.481, 6.858, -17.528], [-1.472, 1.402, -16.232], [0.479, 3.903, -16.104], [-5.849, 3.902, -15.921], [-3.726, 7.034, -15.904], [-6.801, 6.664, -14.69], [-2.344, 4.102, -14.532], [-1.114, 7.228, -14.249], [1.493, 5.654, -13.761], [-3.859, 7.032, -12.643], [-3.996, 10.323, -12.384], [1.861, 2.844, -12.259], [-2.062, 2.484, -12.072], [-0.245, 4.162, -12.096], [-1.901, 8.832, -12.049], [-3.8, 4.281, -11.975], [-3.974, 11.325, -10.108], [-6.03, 7.181, -10.088], [-0.067, 5.596, -10.054], [-1.978, 7.168, -10.041], [1.989, 6.974, -9.962], [-3.989, 5.707, -9.934], [-4.002, 9.958, -8.05], [-2.018, 2.81, -8.025], [-6.009, 8.533, -8.031], [-2.024, 8.522, -8.009], [-0.026, 4.241, -8.015], [-4.017, 4.231, -7.982], [-2.007, 7.095, -6.02], [-6.02, 7.095, -6.02], [2.007, 7.095, -6.02], [-4.013, 5.676, -6.02], [-8.027, 5.676, -6.02], [0.0, 5.676, -6.02], [-4.013, 4.257, -4.013], [-4.013, 9.932, -4.013], [0.0, 4.257, -4.013], [-2.007, 8.514, -4.013], [-6.02, 8.514, -4.013], [-2.007, 2.838, -4.013], [-2.007, 7.095, -2.007], [-6.02, 7.095, -2.007], [2.007, 7.095, -2.007], [-4.013, 5.676, -2.007], [-8.027, 5.676, -2.007], [0.0, 5.676, -2.007], [-4.013, 4.257, 0.0], [-4.013, 9.932, 0.0], [0.0, 4.257, 0.0], [-2.007, 8.514, 0.0], [-6.02, 8.514, 0.0], [-2.007, 2.838, 0.0], [-2.007, 7.095, 2.007], [-6.02, 7.095, 2.007], [2.007, 7.095, 2.007], [-4.013, 5.676, 2.007], [-8.027, 5.676, 2.007], [0.0, 5.676, 2.007], [-4.013, 4.257, 4.013], [-4.013, 9.932, 4.013], [0.0, 4.257, 4.013], [-2.007, 8.514, 4.013], [-6.02, 8.514, 4.013], [-2.007, 2.838, 4.013], [-2.007, 7.095, 6.02], [-6.02, 7.095, 6.02], [2.007, 7.095, 6.02], [-4.013, 5.676, 6.02], [-8.027, 5.676, 6.02], [0.0, 5.676, 6.02], [-4.0, 4.237, 8.003], [-0.003, 4.245, 8.025], [-2.008, 8.518, 8.016], [-4.0, 9.954, 8.031], [-6.003, 8.524, 8.016], [-2.004, 2.808, 8.047], [-3.996, 5.684, 9.972], [-1.987, 7.089, 10.01], [-0.018, 5.638, 10.037], [-7.986, 5.705, 10.03], [-5.982, 7.124, 10.025], [1.989, 7.051, 10.055], [-4.011, 4.247, 11.959], [2.046, 2.944, 11.972], [-2.023, 8.48, 12.028], [-0.035, 4.231, 12.046], [-3.942, 10.034, 12.073], [-1.992, 2.724, 12.107], [-4.215, 5.702, 13.988], [-2.144, 6.9, 14.033], [-5.961, 7.473, 14.113], [-7.751, 5.771, 14.139], [-1.794, 1.442, 14.331], [-0.048, 5.217, 14.504], [-4.102, 2.95, 14.682], [2.638, 4.257, 15.894], [-2.819, 8.35, 16.319], [-5.612, 5.841, 16.586], [-1.165, 3.118, 16.842], [-0.238, 8.508, 17.966], [-2.132, 5.938, 17.945], [3.639, 5.955, 18.24], [1.574, 2.815, 18.346], [-3.395, 8.69, 19.608], [0.648, 5.733, 19.813], [-5.184, 5.628, 19.682], [-1.363, 2.92, 19.945], [3.71, 5.786, 21.277], [-0.225, 8.55, 21.362], [1.73, 2.878, 21.342], [-2.306, 5.744, 21.289], [0.737, 5.699, 23.034], [-3.242, 8.474, 22.843], [-1.093, 2.78, 23.073], [-5.381, 5.7, 22.826], [1.822, 2.701, 24.634], [-2.26, 5.641, 24.509], [3.831, 5.625, 24.558], [-0.188, 8.428, 24.592]]}}], "notes_on_the_results": {"notes": ["the search could add or remove atoms at the chemical potentials given, as if from a reservoir, and the interface energy includes what that gained; had the two crystals been their only source, with pure elements left over, the same cells would give 0.78 J/m², or less if those elements reacted in turn"]}, "run_times": ["structure search with the learned potential PET-MAD, 2 runs (122 to 167 atoms): 363 to 464 s each on 16 vCPUs (Intel Xeon).", "r²SCAN relaxation in our DFT code (167 atoms): 245 s on 60 vCPUs (AMD EPYC).", "r²SCAN single point in our DFT code (167 atoms): 806 s on 60 vCPUs (Intel Xeon).", "r²SCAN relaxation in our DFT code (122 atoms): 416 s on 16 vCPUs (Intel Xeon).", "r²SCAN single point in our DFT code (122 atoms): 248 s on 16 vCPUs (Intel Xeon)."]}